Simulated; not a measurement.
{"formula": "Dy3GaO6", "space_group": "Cmc2_1", "property": "effective masses", "method": {"name": "r²SCAN without spin–orbit coupling or phonons, as the bare bands' conductivity masses, averaged over each edge's carriers at 300 K", "program": "Our DFT code and BoltzTraP2 26.3.1", "known_error": "We have no test with 4f electrons in the core, and in our tests against HSE06 with spin–orbit coupling, r²SCAN's mean masses were 8% off for the electrons of 12 semiconductors and 13% off for the holes of nine, which were mostly too light."}, "notes": ["A carrier's mass is the harmonic mean over directions.", "The distance to the next band is the least at one k-point, among the states within 0.1 eV of the edge.", "Real 4f levels, which are left out, can lie within the gap, and then take the place of a band edge.", "Coordinates of k are in the reciprocal axes of the conventional cell.", "The remaining notes are on the crystal's structure and ground state.", "Dy is calculated as trivalent, with its 4f electrons held in the core, so their moment and levels are left out. Its PAW file is pslibrary's, regenerated with an added f projector that was set by agreement with VASP.", "The gap in r²SCAN is usually too narrow, but the 4f levels that are left out, above all Pr's and Tb's, can really lie inside a wide gap, and make the real one narrower still."], "structure": {"cell": {"a": 8.828, "b": 11.065, "c": 5.399}, "sites": [["Dy", "4a", 0, 0.1023, 0], ["Dy", "8b", 0.1929, 0.3948, 0.0479], ["Ga", "4a", 0, 0.3069, 0.5787], ["O", "4a", 0, 0.284, 0.2423], ["O", "4a", 0, 0.4611, 0.7208], ["O", "8b", 0.1603, 0.0163, 0.2748], ["O", "8b", 0.158, 0.2365, 0.7567]], "relaxed_in": "r²SCAN", "starting_structure": "a measured one from the Crystallography Open Database"}, "values": {"electron_mass_mₑ": 0.46, "electron_masses_by_direction_mₑ": {"along c": 0.44, "along a": 0.46, "along b": 0.48}, "electron_density_of_states_mass_mₑ": 0.45, "effective_density_of_conduction_states_at_300_K_per_cm3": 7.6e+18, "conduction_bottom_at": "Γ", "distance_to_the_next_conduction_band_eV": 1.0, "hole_mass_mₑ": 2.1, "hole_masses_by_direction_mₑ": {"along c": 0.82, "along b": 8.7, "along a": 12}, "hole_density_of_states_mass_mₑ": 4.0, "effective_density_of_valence_states_at_300_K_per_cm3": 2e+20, "valence_top_at": "zone-boundary point k = (0, 1, 0)", "distance_to_the_next_valence_band_eV": 0.1}, "ground_state": {"method": "r²SCAN", "program": "our DFT code", "energy_above_hull_meV_per_atom": 0, "magnetic_order_without_4f_moments": "none"}, "run_times": {"this_property": ["Our DFT code, r²SCAN single point with band energies, 5 runs (20 atoms, 48 k-points): from 12 s (bands at 45 k-points) to 26 s (bands at 320 k-points) on 16 vCPUs (AMD EPYC), summing to 97 s.", "Our DFT code, r²SCAN single point with band energies (20 atoms, 48 k-points, bands at 21 k-points): 22 s on 4 vCPUs (AMD EPYC).", "BoltzTraP2, band interpolation and Boltzmann transport (20 atoms, 6 bands, 496 irreducible k-points): 13 s on 4 vCPUs (AMD EPYC).", "Together these used 28 vCPU-minutes."]}}